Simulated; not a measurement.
{"property": "XPS core-level shifts at a defect", "host": "silicon", "formula": "Si", "space_group": "Fd-3m", "defect": "Au on a site of Si next to an interstitial Li", "symbol": "Au_Si–Li_i(-2)", "charge": -2, "series": ["Core-level shifts of Li in silicon", "Core-level shifts of Au in silicon", "Core-level shifts of the host's atoms around a guest on a site of Si next to an interstitial Li in silicon"], "method": "Every value is calculated by DFT, and not measured, in the plane-wave PAW program VASP 6.6.1. The cell has 216 sites, on a lattice from r²SCAN in our DFT code, with one mean-value k-point, a cutoff of 320 eV and the PAW files Au, Li_GW and Si_GW. The start is the lowest state of this charge in an earlier search of many sites, shapes and spins, in r²SCAN and HSE06. Its relaxation is in the meta-GGA r²SCAN, as a closed shell. That state's bonds, charges and core levels are used to choose at most three atoms, within 5.5 Å of the defect. On that structure, r²SCAN, the screened hybrid HSE06 and the GGA PBEsol give each one's binding energy as the difference of two total energies (ΔSCF), without and with a whole core hole. Its electron leaves the cell, the valence electrons relax, and the atoms and the other core electrons are held. The hole has no spin, and there is no spin–orbit coupling. Such an energy holds a constant of the PAW file, so only its shift is given, from a reference in the same supercell. Our own code aligns each cell with the perfect one by its far atoms' core levels, and takes out the potential of a charged defect's images, as Kumagai and Oba's point charges (Phys. Rev. B 89, 195205) in the crystal's calculated static permittivity. The warm-ups start from neutral atoms' density, which in a charged cell draws a harmless warning from VASP's mixer (BRMIX).", "definitions": "A positive shift is to a higher binding energy. It's that between two peaks of one sample, with one Fermi level, in the limit of few defects. A defect that moves the Fermi level also moves all the peaks together, which isn't counted. A charged defect's own potential is counted, with no screening by free carriers or by a nearby defect of the other sign. The initial-state part is from the Kohn–Sham core level in the ground state, and the screening part is the rest, which is negative where the electrons screen the hole better than at the reference. The final state is the one that an SCF with a closed shell reached, and there are no satellites, widths or intensities. Few atoms lie beside a dilute defect, so a shift doesn't show that its peak could be seen. A small v is a vacancy.", "lab_check": "This method missed its lab check, whose mark was a mean miss of 25%. On 36 shifts of a host's atom with one or two known bonds changed, r²SCAN's mean miss was 0.63 eV, or 56% of the measured shifts' mean size (59% in HSE06 and 52% in PBEsol). Of the 34 that were measured at 0.3 eV or more, it gave 33 the right sign and 1 almost no shift, but it gave the smaller shift of Si–H in silicon the wrong sign. All are lines of O, C, Si, Ge or As, so no metal's line was checked, and none was measured at a lone defect in a bulk crystal. They are of the same bond at a surface, at an interface or in a film, where its strain, screening and charge differ. Our shift was too large in 13 of the 14 where our defect was charged (mostly O–H), and too small in 15 of the 22 where it was neutral. On 6 shifts between two forms of a guest, mostly in heavily doped or implanted samples, r²SCAN's mean miss was 2.55 eV (89%), with every sign right. Most of that miss is from two shifts in SiO₂ between forms of opposite charge, which it made about 2.5 times too large.", "known_error": "In our tests in r²SCAN, a cell about twice as large moved 35 shifts at 16 charged defects by a mean 0.02 eV (1.5% of their mean size) and at most 0.08, and 12 shifts at 6 neutral ones by a mean 0.04 eV (6%) and at most 0.15, at a deep defect in silicon. A cutoff of 600 eV with harder PAW files for the light elements moved 20 shifts by a mean 0.01 eV (0.7%). Like atoms' core levels in the perfect cells differ by up to 0.04 eV, and mostly by under 0.01, so a shift of under 0.1 eV means little. Searching 61 defects again, with three times the random moves, found a lower state at 7 of their 183 stable charges (4%).", "notes": ["Of the reference Au_Si(-1): In the search for starts, another spin was too close to this closed shell to tell which is lower.", "With one k-point, atoms that should be alike beside a deep defect in silicon can differ in their places and shifts, and the most shifted of them is the one given. ", "Au's PAW file holds its 5s and 5p shells frozen. It wasn't tested, but in our tests on gas molecules such files made W's and Pt's 4f shifts 31 and 4% larger than all-electron ΔSCF's in PySCF.", "In our tests on a few gas molecules, the frozen core of this PAW file for Si made Si 2p shifts about 10% larger than all-electron ΔSCF's in PySCF with bonds to F or Cl, and about 20% with bonds to O."], "lines": [{"line": "Li 1s", "atom": "Li1", "which": "the defect's own Li", "neighbours_in_r²SCAN": "1 Au at 2.40 Å and 9 Si at 2.48 to 2.76 Å", "against": "the line of Li_i(+1) in the same crystal", "shift_eV": {"r²SCAN": -1.81, "HSE06": -1.89, "PBEsol": -1.66}, "agreement_between_methods": "The three methods agree on the sign. They span 0.23 eV, or 13% of their mean size.", "parts_in_r²SCAN_eV": {"initial_state": -1.74, "screening": -0.07}, "alignment_and_images_included_in_r²SCAN_eV": -0.62, "reference_sites_in_r²SCAN": [{"neighbours": "10 Si at 2.44 to 2.75 Å"}]}, {"line": "Au 4f", "atom": "Au2", "which": "the defect's own Au", "neighbours_in_r²SCAN": "4 Si at 2.33 to 2.40 Å and 1 Li at 2.40 Å", "against": "the line of Au_Si(-1) in the same crystal", "note": "With the hole in the reference the far atoms feel only part of the charge that they do of a hole in the perfect crystal (66% in r²SCAN and 55% in PBEsol). So some charge may have fallen towards that hole, or another final state may lie close by, and this shift is less sure.", "shift_eV": {"r²SCAN": -0.88, "HSE06": -1.01, "PBEsol": -0.73}, "agreement_between_methods": "The three methods agree on the sign. They span 0.28 eV, or 32% of their mean size.", "parts_in_r²SCAN_eV": {"initial_state": -0.9, "screening": 0.02}, "alignment_and_images_included_in_r²SCAN_eV": -0.19, "reference_sites_in_r²SCAN": [{"neighbours": "4 Si at 2.38 to 2.39 Å"}]}, {"line": "Si 2p", "atom": "Si4", "which": "the Si whose bonds the defect changes most, or one of several such, which is on or near a site of its own, 2.4 Å from the nearest part of the defect", "neighbours_in_r²SCAN": "3 Si at 2.33 to 2.36 Å, 1 Au at 2.40 Å and 1 Li at 2.69 Å", "against": "the line of Si in the perfect crystal", "shift_eV": {"r²SCAN": -1.11, "HSE06": -1.15, "PBEsol": -1.01}, "agreement_between_methods": "The three methods agree on the sign. They span 0.14 eV, or 13% of their mean size.", "parts_in_r²SCAN_eV": {"initial_state": -1.06, "screening": -0.05}, "alignment_and_images_included_in_r²SCAN_eV": -0.4, "reference_sites_in_r²SCAN": [{"neighbours": "4 Si at 2.36 Å"}]}], "structure_in_r²SCAN": {"shape": "One Li lies between the sites, with 1 Au at 2.40 Å and 9 Si at 2.48 to 2.76 Å. One Au lies on a 4-fold site of Si, with 4 Si at 2.33 to 2.40 Å and 1 Li at 2.40 Å. Those two atoms are 2.40 Å apart.", "largest_force_eV_per_Å": 0.02, "triplet_above_the_closed_shell_at_this_structure_and_k_point_eV": 0.4, "nearest_and_most_shifted_atoms": {"columns": "atom, x, y and z (Å from the defect's middle), and initial-state shift (eV; Au 4f, Li 1s and Si 2p) from its own site in the perfect crystal, or for one of the defect's own atoms from its reference", "rows": ["Li1 0.693 0.694 -0.693 -1.74", "Au2 -0.693 -0.693 0.694 -0.90", "Si3 -2.039 -2.037 2.039 -1.26", "Si4 0.732 0.735 1.993 -1.06", "Si5 0.733 -1.993 -0.734 -1.06", "Si6 -1.993 0.734 -0.732 -1.06", "Si7 2.138 -0.716 -2.138 -0.48", "Si8 2.137 2.139 0.717 -0.48", "Si9 -0.718 2.139 -2.138 -0.48", "Si10 3.447 0.732 -0.731 -0.32", "Si11 0.730 0.732 -3.448 -0.32", "Si12 0.730 3.449 -0.731 -0.32", "Si13 -0.665 -3.360 3.362 -0.73", "Si14 -3.362 -3.360 0.664 -0.73", "Si15 -3.363 -0.662 3.362 -0.73", "Si16 2.100 -0.583 3.345 -0.66", "Si17 -0.585 -3.344 -2.101 -0.66"]}, "references": {"Au_Si(-1)": "One Au lies on a 4-fold site of Si, with 4 Si at 2.38 to 2.39 Å.", "Li_i(+1)": "One Li lies between the sites, with 10 Si at 2.44 to 2.75 Å."}, "primitive_cell_Å": ["0.0000 2.7221 -2.7221", "-2.7221 -2.7221 0.0000", "0.0000 2.7221 2.7221"], "supercell_matrix": [[-3, -6, -3], [-3, 0, 3], [-3, 0, -3]], "nearest_image_Å": 16.3}, "run_times": ["r²SCAN relaxation in VASP, with core levels and a triplet's single point, 3 runs (216 to 217 atoms): 662 to 964 s each on 16 vCPUs (AMD EPYC).", "r²SCAN relaxation of the perfect cell in VASP, with core levels and Bader charges (216 atoms): 466 s on 16 vCPUs (AMD EPYC).", "r²SCAN single point in VASP, and its Bader charges in critic2 (216 atoms): 447 s on 16 vCPUs (Intel Xeon).", "r²SCAN single points without a core hole and with each, in VASP, from a semilocal warm-up, 4 runs (216 to 217 atoms): 488 to 1,717 s each on 16 vCPUs (AMD EPYC, Intel Xeon).", "HSE06 single point without a core hole, in VASP, from a semilocal warm-up, 4 runs (216 to 217 atoms): 917 to 1,409 s each on 16 vCPUs (AMD EPYC, Intel Xeon).", "HSE06 single point with a core hole, in VASP, from a semilocal warm-up, 6 runs (216 to 217 atoms): 870 to 1,361 s each on 16 vCPUs (AMD EPYC, Intel Xeon).", "PBEsol single points without a core hole and with each, in VASP, from a semilocal warm-up, 4 runs (216 to 217 atoms): 297 to 737 s each on 16 vCPUs (AMD EPYC, Intel Xeon).", "PBEsol single point without a core hole, in VASP, from a semilocal warm-up (216 atoms): 156 s on 16 vCPUs (AMD EPYC)."]}